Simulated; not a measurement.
{"formula": "CeMo6S8", "space_group": "R-3", "property": "band gap", "method": {"name": "HSE06, without phonons or spin–orbit coupling", "program": "dft", "known_error": "In our tests HSE06 gave no result for about one crystal in 500."}, "notes": ["The remaining notes are on the crystal's structure and ground state.", "r²SCAN leaves the 4f electron of trivalent Ce at the Fermi level, which can make an insulator a metal. A partly filled 4f shell has several states in r²SCAN, and a calculation can end in one that is up to 0.1 eV per atom above the lowest.", "r²SCAN can give a metal moments that are too large, or that the real one lacks, and can choose the wrong order."], "caution": "The crystal's structure or ground state is in some doubt; see the notes after the results.", "structure": {"cell": {"a": 9.174, "c": 11.482}, "sites": [["Ce", "3a", 0, 0, 0], ["Mo", "18f", 0.0159, 0.1742, 0.4038], ["S", "6c", 0, 0, 0.2428], ["S", "18f", 0.002, 0.3765, 0.2507]], "relaxed_in": "r²SCAN", "starting_structure": "a calculated one from the Materials Project"}, "values": {"band_gap_eV": null}, "ground_state": {"method": "r²SCAN", "program": "dft", "energy_above_hull_meV_per_atom": 0, "band_gap_eV": 0.0, "magnetic_order": "antiferromagnetic", "kind_of_order_is_decided_in_this_method": false}, "notes_on_the_results": {"notes": ["HSE06 gave no result. The electrons did not reach self-consistency.", "The remaining notes are on the crystal's structure and ground state.", "The magnetic order is undecided, since the lowest states are too close to rank with confidence.", "The ground state's Fermi level lies about 0.2 eV below a gap of about 0.4 eV, with 2 holes between them for every 30 atoms."]}, "run_times": {"this_property": ["HSE06 single point with band energies, with its SCF unconverged, 4 runs (30 atoms, 24 k-points, bands at 9 k-points, spin-polarised): 3.8 to 11 min each on 32 vCPUs (AMD EPYC), summing to 25 min.", "PBEsol+U single point, 4 runs (30 atoms, 9 k-points, spin-polarised): 42 s to 10 min each on 4 vCPUs (AMD EPYC), summing to 14 min.", "PBEsol+U search for the lowest filling of the orbitals (30 atoms, 9 k-points, spin-polarised, light settings): 13 min on 16 vCPUs (AMD EPYC).", "Together these used 17 vCPU-hours."]}}